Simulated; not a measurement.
{"formula": "Ni6AlGe", "space_group": "P4/mmm", "property": "magnetic ground state among collinear orders", "method": {"name": "r²SCAN", "program": "dft", "known_error": "On metals of V to Ni other than oxides and halides in our tests, it told rightly whether a magnet has a net moment or is an antiferromagnet in 82 of 96, made strong magnets' net moments 14% too large on average, and gave moments to 13 of 22 that have no magnetic order. Its competing phases and elements may have used any of our builds. Put on one zero, their energies agreed within 0.13 meV per atom in nine of ten, but about one magnetic run in fifty ended in another state."}, "notes": ["The moments are spins alone, and a site's is that within a sphere whose radius is about 0.4 of its atom's shortest bond.", "A label such as Ni1 counts that element's sites, in the structure's order.", "Moments that are too large can reverse the polarisation's sign, as they do in iron.", "In our tests r²SCAN made most magnetic metals' net moments too large, a few by over half. A weak moment can be several times too large, and even a large one may not be real."], "caution": "Some of these results are doubtful; see the notes after them.", "structure": {"cell": {"a": 3.528, "c": 7.066}, "sites": [["Ni", "1a", 0, 0, 0], ["Ni", "1b", 0, 0, 0.5], ["Ni", "4i", 0, 0.5, 0.2501], ["Al", "1c", 0.5, 0.5, 0], ["Ge", "1d", 0.5, 0.5, 0.5]], "relaxed_in": "r²SCAN", "starting_structure": "a calculated one from the Materials Project"}, "values": {"magnetic_order": "ferromagnetic", "kind_of_order_is_decided_in_this_method": true, "net_moment_μB_per_formula_unit": 1.29, "magnetisation_T": 0.17, "site_moments_μB": {"Ni1": 0.33, "Ni2": 0.19, "Ni3": 0.26}, "spin_polarisation_at_fermi_level_percent": -73, "list_of_orders": [{"order": "parallel spins", "energy_meV_per_magnetic_atom": 0}, {"order": "no moments", "energy_meV_per_magnetic_atom": 13.1}]}, "ground_state": {"method": "r²SCAN", "program": "dft", "energy_above_hull_meV_per_atom": 0}, "notes_on_the_results": {"notes": ["By their coarse meshes of k-points, the list's energies can be several meV off.", "The polarisation is averaged over about 0.1 eV, and is negative since it favours the minority spin.", "DFT often gives a metal weak moments that the real one lacks, so this one's may not be real.", "This is the lowest state found from seven collinear starts. The list's distances and energies, per Ni, are from rougher runs with fewer k-points, on the structure relaxed from parallel spins. With the full k-points, and relaxed only where that promised a gain, the best other state lies 12.5 meV per Ni higher."]}}